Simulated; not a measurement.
{"step": "CHCHCCHCCH* + O* → CHCCHCCHC* + OH*", "face": "Rh(100)", "about": "Part of a network of reactions for the thermal atomic layer deposition of Rh on itself. The slab was cut from the crystal at rev-vdW-DF2's lattice (a = 3.811 Å), and is 7.6 Å thick, with its lowest 60% of atoms held. In rev-vdW-DF2 its surface energy is 14% above that of the lowest face that was tried, (111). In rev-vdW-DF2's tests of this slab with Cl, CO and an adatom, a finer k-mesh than the energies' moved an energy of adsorption by up to 0.01 eV (0.6%), a wider cell (where the site was the same) by 0.007 eV (0.4%), and more held layers by 0.02 eV (1.1%), where the percentages are of those energies' mean size.", "method": "Plane-wave PAW DFT in our DFT code. rev-vdW-DF2 made the structures and vibrations, from starts that learned potentials proposed, and r²SCAN+rVV10, optB88-vdW and RPBE are single points on those structures. optB88-vdW is close kin to rev-vdW-DF2, so their agreement shows little, and RPBE has no dispersion, so it binds large fragments too weakly. A star marks what is adsorbed. Each fragment is alone in its cell on a clean face, where a film that grows is crowded and rough. Energies are electronic, with no zero-point energy unless they say so. The slab is Rh80, with its lowest 48 atoms held, in a cell of 1.16 nm² by 25 Å, with a dipole correction. Its k-mesh is 2×2 shifted for structures and 3×3 for energies, which are extrapolated from a Gaussian smearing of 0.2 eV. Each energy had a search for lower electronic states. rev-vdW-DF2's also tested for a magnet, and the other methods have spin only where it found one. Wavenumbers are with the slab held still, so by the reduced mass the stretch of a bond to one of its atoms is too low, by up to about half where that atom is much the lighter. Reactants and products are each at their lowest found, and apart, from runs that aren't among those timed here. Atoms count as bonded within 1.22 times the sum of their covalent radii plus 0.1 Å, and hollows of different stacking aren't told apart.", "search": "The learned potential PET-MAD began 18 scans and 40 guesses with the bonds half made, and refined the lowest, which it also tried at 24 other places. Another learned potential climbed from 32 copies of the lowest tops. DFT tried 2 of the lowest paths, and a lower one may exist. Moves between sites and conformers are taken to be faster than the step. One calculator jumped between all these structures, which is the likely cause of any warning on its trajectory's energy.", "known_errors": ["Against 15 barriers of small molecules on Ru, Rh, Ir and NiAl, derived from measurements (three are those of functionals that match molecular beams, one of them RPBE), the mean absolute error was 0.41 eV (46% of the mean size) in rev-vdW-DF2, 0.50 (55%) in r²SCAN+rVV10, 0.35 (39%) in optB88-vdW and 0.16 (18%) in RPBE. On average rev-vdW-DF2 put the 7 from the gas 0.56 eV (77%) too low, the 5 splittings on the surface 0.29 eV (31%) too low and the 3 recombinations 0.28 eV (22%) too high. In rev-vdW-DF2, 29 differences between them of over 0.2 eV (0.87 on average) were 58% off, and 86% had the right sign. So rev-vdW-DF2 missed our pass mark (0.2 eV and 25%, with differences under 50% off and 85% right in sign). RPBE met it. Trends between faces are barely tested. No measured case had a halogen, a precursor or a large ligand, or was on Mo or a silicide.", "A random 162 steps were searched again on PET-MAD alone, about three times as hard and from another seed. In rev-vdW-DF2 its top was over 0.1 eV lower (about 14% of a typical barrier) in 24, and that much higher in 11. Only 10 of the lower ones were converged saddles that lead to the products, and those were at most 0.5 eV lower.", "As a test of the program alone, VASP made r²SCAN+rVV10 single points on the same structures for 1099 steps of smaller fragments without spin. Its barriers differed from our DFT code's by a mean 0.004 eV (0.6% of their mean size), and by at most 0.03."], "outcome": "The top is a saddle that was converged on DFT's forces, with a negative curvature along its mode. DFT relaxations from its two sides gave the structures before and after it. Those could stop at 0.05 eV/Å, so either may be a shelf and no true minimum.", "top_above_the_reactants_eV": {"rev-vdW-DF2": 1.18, "r²SCAN+rVV10": 1.27, "optB88-vdW": 1.21, "RPBE": 1.15, "range": "0.12 eV, 10% of their mean size (0.09 eV without RPBE)"}, "reaction_energy_eV": {"rev-vdW-DF2": 0.0, "r²SCAN+rVV10": -0.01, "optB88-vdW": 0.07, "RPBE": -0.09, "range": "0.16 eV, of values near zero (0.08 eV without RPBE)", "signs": "differ, but only by RPBE's"}, "rates": {"about": "By transition-state theory, at kT/h over the highest in free energy of the top and the two sides, with no tunnelling, diffusion or count of equivalent paths. Where two fragments meet, a constant is per site, and is to be multiplied by both coverages. The adsorbate's atoms vibrate harmonically on a rigid slab, with imaginary modes and those under 50 cm⁻¹ raised to that, which understates the entropy of what is loosely bound.", "°C": [200, 300, 400], "forward": {"rev-vdW-DF2_zero_point_change_to_the_top_eV": -0.1, "rev-vdW-DF2_prefactor_over_the_top_at_300_°C_per_s": "2.5e+12", "log10_rate_constant_per_s": {"rev-vdW-DF2": [0.8, 2.9, 4.3], "r²SCAN+rVV10": [-0.1, 2.1, 3.6], "optB88-vdW": [0.5, 2.6, 4.1], "RPBE": [1.2, 3.1, 4.5], "range": [1.3, 1.0, 0.9], "range_without_RPBE": [0.9, 0.8, 0.7]}}, "backward": {"rev-vdW-DF2_zero_point_change_to_the_top_eV": -0.11, "rev-vdW-DF2_prefactor_over_the_top_at_300_°C_per_s": "1.9e+12", "log10_rate_constant_per_s": {"rev-vdW-DF2": [1.0, 2.9, 4.3], "r²SCAN+rVV10": [-0.1, 2.0, 3.5], "optB88-vdW": [1.3, 3.2, 4.6], "RPBE": [0.3, 2.4, 3.9], "range": [1.4, 1.2, 1.1], "range_without_RPBE": [1.4, 1.2, 1.1]}}}, "in_rev-vdW-DF2": {"apart": {"CHCHCCHCCH*": "C to 2 Rh (×4); C to 1 Rh (×2)", "O*": "O to 4 Rh", "CHCCHCCHC*": "C to 4 Rh; C to 1 Rh (×2); C to 2 Rh (×3)", "OH*": "O to 2 Rh"}, "along_the_path": {"before": {"eV_against_the_top_on_the_structures_mesh": -0.66, "parting_C9–H10_Å": 1.1, "forming_H10–O11_Å": 2.33, "bonded": "C to 2 Rh (×5); C to 1 Rh; O to 2 Rh"}, "top": {"eV_against_the_top_on_the_structures_mesh": 0.0, "parting_C9–H10_Å": 1.36, "forming_H10–O11_Å": 1.24, "bonded": "C to 2 Rh (×4); C to 1 Rh (×2); O to 2 Rh"}, "after": {"eV_against_the_top_on_the_structures_mesh": -0.37, "parting_C9–H10_Å": 2.19, "forming_H10–O11_Å": 0.98, "bonded": "C to 2 Rh (×5); C to 1 Rh; O to 2 Rh"}}, "at_the_top": {"bonds_to_the_slab_Å": {"C1–Rh(s)": [2.04, 2.13], "C3–Rh(s)": [2.02, 2.09], "C4–Rh(s)": [2.18], "C6–Rh(s)": [1.99, 2.16], "C7–Rh(s)": [2.35], "C9–Rh(s)": [1.97, 2.02], "O11–Rh(s)": [1.98, 1.99]}, "own_bonds_Å": {"C1–C3": 1.44, "C3–C4": 1.45, "C4–C6": 1.43, "C6–C7": 1.47, "C7–C9": 1.42, "C9–H10": 1.36, "H10–O11": 1.24}, "bader_charge_e": -1.31, "bader_charges_e": {"C1": -0.22, "C3": -0.2, "C4": -0.03, "C6": -0.2, "C7": -0.08, "C9": -0.38, "O11": -0.82}, "work_function_eV": {"clean": 5.37, "with_it": 4.93}, "d_band_centre_of_the_bonded_atoms_when_clean_eV": -1.69, "largest_move_of_a_slab_atom_Å": 0.16, "wavenumbers_cm-1": "1429i 199 236 281 310 335 358 381 420 429 471 476 489 514 530 597 635 682 790 861 960 1003 1042 1059 1140 1187 1207 1240 1294 1332 2953 2984 3029", "structure_Å": "C1 0.00 0.00 1.52; H2 0.54 0.02 2.48; C3 -1.43 -0.11 1.47; C4 -2.23 -1.10 2.17; H5 -1.74 -1.66 2.98; C6 -3.41 -1.66 1.61; C7 -3.94 -2.98 1.98; H8 -4.65 -3.06 2.81; C9 -3.27 -4.12 1.46; H10 -3.30 -5.45 1.76; O11 -3.32 -6.67 1.50; Rh(s) 0.74 -1.41 0.10; Rh(s) 0.72 1.24 0.07; Rh(s) -1.90 -1.59 0.07; Rh(s) -1.98 1.22 0.05; Rh(s) -4.70 -1.40 0.11; Rh(s) -4.76 -4.13 0.10; Rh(s) -1.90 -4.18 0.05; Rh(s) -4.70 -6.86 0.09; Rh(s) -1.92 -6.88 0.09"}}, "run_times": ["a search for a fragment's poses with the learned potential PET-MAD (90 atoms): 944 s on 16 vCPUs (Intel Xeon).", "a search for a step's saddles with the learned potential PET-MAD (91 atoms): 1,857 s on 16 vCPUs (Intel Xeon).", "rev-vdW-DF2 search for a saddle and its ends in our DFT code, with the learned potential PET-MAD choosing the steps (91 atoms): 1,225 s on 16 vCPUs (Intel Xeon).", "rev-vdW-DF2 relaxation of a slab in our DFT code (80 atoms): 67 s on 16 vCPUs (Intel Xeon).", "rev-vdW-DF2 single point on a slab in our DFT code, with a search for lower electronic states, 3 runs (80 to 91 atoms): 36 to 574 s each on 16 vCPUs (AMD EPYC, Intel Xeon).", "r²SCAN+rVV10 single point on a slab in our DFT code, with a search for lower electronic states, 2 runs (80 to 91 atoms): 157 to 186 s each on 16 vCPUs (AMD EPYC).", "optB88-vdW single point on a slab in our DFT code, with a search for lower electronic states, 2 runs (80 to 91 atoms): 129 to 235 s each on 16 vCPUs (Intel Xeon).", "RPBE single point on a slab in our DFT code, with a search for lower electronic states, 2 runs (80 to 91 atoms): 111 to 153 s each on 16 vCPUs (Intel Xeon).", "searches for saddles and their ends with a learned potential, and not DFT (91 atoms): 15 s on one shared H100.", "rev-vdW-DF2 force constants of an adsorbate by finite differences in our DFT code, 2 runs (91 atoms): 1,020 to 1,913 s each on 16 vCPUs (AMD EPYC, Intel Xeon)."]}